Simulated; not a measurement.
{"formula": "Cu4CrS4", "space_group": "I-42m", "property": "plasma frequency and Fermi velocity", "method": {"name": "r²SCAN", "program": "The DFT code and BoltzTraP2 26.3.1", "known_error": "In our tests on 28 metals, its plasma frequencies missed the measured ones by 13% in the median and were mostly too high, most of all in the magnets Fe and FeSn, at 1.7 and 2.6 times the measured."}, "notes": ["BoltzTraP2 interpolated the bands from 330 irreducible k-points. The sums over the Fermi surface are at 300 K, without spin–orbit coupling. The plasma frequency is Drude's, unscreened. All electrons are taken to have one mean free path λ, which isn't calculated. Correlations that make electrons heavier are left out.", "These are the figures of the magnetic order that is given, and can change much with that order.", "The remaining notes are on the crystal's structure and ground state.", "r²SCAN can give a metal moments that are too large, or that the real one lacks, and can choose the wrong order."], "caution": "Some of these results are doubtful; see the notes after them.", "structure": {"cell": {"a": 5.398, "c": 10.4}, "sites": [["Cu", "4c", 0, 0.5, 0], ["Cu", "4e", 0, 0, 0.2633], ["Cr", "2a", 0, 0, 0], ["S", "8i", 0.2391, 0.2391, 0.1254]], "relaxed_in": "r²SCAN", "starting_structure": "a calculated one from the Alexandria database"}, "values": {"plasma_frequency_eV": 0.99, "rms_fermi_velocity_1e5_m_per_s": 1.55, "resistivity_times_mean_free_path_1e-16_ohm_m2": 83.3, "lowest_plasma_frequency_eV": 0.69, "highest_plasma_frequency_eV": 1.11, "resistivity_times_mean_free_path_along_best_axis_1e-16_ohm_m2": 68.9, "resistivity_times_mean_free_path_along_worst_axis_1e-16_ohm_m2": 144, "spin_polarisation_of_current_percent": 100}, "ground_state": {"method": "r²SCAN", "program": "dft", "energy_above_hull_meV_per_atom": 73, "magnetic_order": "ferromagnetic"}, "notes_on_the_results": {"notes": ["The plasma frequency is 1.11 eV in the ab plane and 0.69 along c, with a root mean square of 0.99.", "The resistivity times λ is 68.9 × 10⁻¹⁶ Ω m² in the ab plane and 144 along c, with a harmonic mean of 83.3.", "The mean plasma frequency is 0.99 eV for the majority spin and 0.00 eV for the minority spin, which add in squares. In these sums the two spins have 0.26 and 0.00 states per eV and atom. With one relaxation time, the current's spin polarisation is 100%, in favour of the majority spin.", "In this method it has few carriers, whose number rests on a slight overlap of the bands, so these figures are only rough."]}, "run_times": {"this_property": ["r²SCAN single point with band energies, 5 runs (9 atoms, 1,024 k-points, spin-polarised): from 26 s (bands at 66 k-points) to 53 s (bands at 320 k-points) on 16 vCPUs (AMD EPYC), summing to 3.3 min.", "BoltzTraP2, band interpolation and Boltzmann transport, 3 runs (9 atoms): from 4 s (7 bands, 66 irreducible k-points) to 5 s (8 bands, 153 irreducible k-points) on 4 vCPUs (AMD EPYC), summing to 13 s.", "Together these used 54 vCPU-minutes."]}}